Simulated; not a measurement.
{"formula": "YZnGa", "space_group": "P6_3/mmc", "property": "orbital make-up of the electronic states", "method": {"name": "r²SCAN, with Löwdin's projections of the states", "program": "our DFT code", "known_error": "In our tests on 61 crystals, our DFT code and VASP agreed within 0.05 eV on a centre and 1 point on a share nine times in ten, but another choice of orbitals often changes a share by 10 to 60% of itself, and typically moves a centre by 0.1 eV, or by 0.3 for an early metal's d and 0.7 for a metal's p."}, "notes": ["Our DFT code projects the states on free atoms' orbitals, made orthogonal by Löwdin's method, and our own script averages over energy, so counts and shares are approximate.", "A shell's centre is the mean energy of the middle 80% of its filled states, over all its element's atoms, and its marks are the means around their 10% and 90% points. Its count includes its share of the bonds, so a formally empty shell has one too.", "In our tests against measurement (in arXiv:1505.05245 and arXiv:2007.11150), r²SCAN put the d states of Zn and Cd 1.6 to 3.2 eV too high.", "Energies are from the Fermi level, and states are counted down to −17 eV. A shell may have gaps between its marks, so its centre is a mean and needn't be a level. Weight in a distant band can pull a mark far out, and the centre too.", "Densities of states are of both spins, and are converged to about 5%, except beside narrow peaks and in dips. Those at the Fermi level are averaged over about 0.1 eV, so beside a steep edge they take in its tail.", "The rest of the states lies in shells that aren't named, such as most elements' outer s, or in no orbital, as between the atoms. Most metals' empty p shells aren't projected on, so their neighbours' counts and shares take in part of that weight.", "The d shell of Y is wide enough to take in part of the neighbours' states, so its weight in the filled states and at the Fermi level can be too high.", "The remaining notes are on the crystal's structure and ground state.", "A real form can lie above another if it is made at high pressure or temperature. DFT can also misrank two forms, as r²SCAN puts rutile above anatase, and hcp Co above bcc."], "caution": "The crystal's structure or ground state is in some doubt; see the notes after the results.", "values": {"filled_shells": {"Y 4d": {"electrons_per_atom": 2.2, "centre_eV": -2.19, "lower_mark_eV": -6.6, "upper_mark_eV": -0.3}, "Zn 3d": {"electrons_per_atom": 9.9, "centre_eV": -7.52, "lower_mark_eV": -7.8, "upper_mark_eV": -7.2}, "Ga 4s": {"electrons_per_atom": 1.3, "centre_eV": -6.68, "lower_mark_eV": -8.5, "upper_mark_eV": -3.2}, "Ga 4p": {"electrons_per_atom": 3.0, "centre_eV": -2.18, "lower_mark_eV": -5.6, "upper_mark_eV": -0.6}}, "states_at_the_fermi_level_per_eV_per_atom": 0.39, "mean_states_per_eV_per_atom_in_ranges_from_the_fermi_level": {"−1.5 to 0 eV": 0.56, "−0.3 to 0 eV": 0.36, "0 to 0.3 eV": 0.45, "0 to 1.5 eV": 0.42}, "shares_at_the_fermi_level_percent": {"Y 4d": 70, "Ga 4p": 19, "Zn 3d": 1, "Ga 4s": 1, "the rest": 9}, "states_at_the_fermi_level_per_eV_per_atom_of_its_element": {"Y 4d": 0.81, "Zn 3d": 0.015, "Ga 4s": 0.006, "Ga 4p": 0.23}}, "structure": {"cell": {"a": 4.344, "c": 7.376}, "sites": [["Y", "2a", 0, 0, 0], ["Zn", "2c", "1/3", "2/3", 0.25], ["Ga", "2d", "1/3", "2/3", 0.75]], "relaxed_in": "r²SCAN", "starting_structure": "a calculated one from the Open Quantum Materials Database"}, "ground_state": {"method": "r²SCAN", "program": "our DFT code", "energy_above_hull_meV_per_atom": 24, "magnetic_order": "none"}, "notes_on_the_results": {"notes": ["Within 1.5 eV of the Fermi level the density of states, per eV and atom and averaged over about 0.1 eV, is highest (0.70) at −1.05 eV. It stays above half of that from −2.28 to +1.43 eV, which reaches beyond those 1.5 eV. Within 1.5 eV of the Fermi level it is lowest (0.26) at the upper end of that range.", "The remaining notes are on the crystal's structure and ground state.", "The crystal's relaxation began in space group Pnma with 12 atoms in the primitive cell, and ended within 0.03 Å of the higher symmetry of space group P6_3/mmc.", "The crystal lies 24 meV per atom above another structure of this formula, one built by analogy with a form of ErZnGa, in space group P6_3mc."]}, "run_times": {"this_property": ["Our DFT code, r²SCAN single point with density of states (6 atoms, 500 k-points, 2,916-point k-mesh for the density of states): 26 s on 4 vCPUs (Intel Xeon)."]}}